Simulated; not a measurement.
{"formula": "KBeCrO3", "space_group": "P2_1/m", "property": "magnetic ground state among collinear orders", "method": {"name": "r²SCAN+U (U = 1 eV on Cr)", "program": "dft", "known_error": "On oxides and halides with a U in our tests, it told rightly whether a magnet has a net moment or is an antiferromagnet in 158 of 184, missed measured ordered moments by 0.3 μB on average, and gave an order to 10 of 11 that really have none. Its competing phases and elements may have used any of our builds. Put on one zero, their energies agreed within 0.13 meV per atom in nine of ten, but about one magnetic run in fifty ended in another state."}, "notes": ["The moments are spins alone, and a site's is that within a sphere whose radius is about 0.4 of its atom's shortest bond.", "In our tests on oxides, the gap in r²SCAN with a U missed measured ones by 0.5 eV on average, and was about as often too wide as too narrow."], "caution": "Some of these results are doubtful; see the notes after them.", "structure": {"cell": {"a": 7.096, "b": 3.001, "c": 7.273, "beta": 111.87}, "sites": [["K", "2e", 0.2153, 0.25, 0.2334], ["Be", "2e", 0.0823, 0.25, 0.6084], ["Cr", "2e", 0.6624, 0.25, 0.1422], ["O", "2e", 0.1422, 0.25, 0.8394], ["O", "2e", 0.5213, 0.25, 0.855], ["O", "2e", 0.8441, 0.25, 0.4507]], "relaxed_in": "r²SCAN+U (U = 1 eV on Cr)", "starting_structure": "a calculated one from the Alexandria database"}, "values": {"magnetic_order": "antiferromagnetic", "kind_of_order_is_decided_in_this_method": true, "net_moment_μB_per_formula_unit": 0.0, "site_moments_μB": {"Cr": [2.4, -2.4]}, "list_of_orders": [{"order": "the ground state's order (spins opposed in all of the Cr–Cr pairs at 2.92 Å, none at 5.81 Å, none at 6.05 Å and all at 7.10 Å)", "energy_meV_per_magnetic_atom": -6.7}, {"order": "spins opposed in all of the Cr–Cr pairs at 2.92 Å, none at 5.81 Å, all at 6.05 Å and none at 7.10 Å", "energy_meV_per_magnetic_atom": -6.7}, {"order": "spins opposed in all of the Cr–Cr pairs at 2.92 Å, all at 5.81 Å, none at 6.05 Å and all at 7.10 Å", "energy_meV_per_magnetic_atom": -6.0}, {"order": "spins opposed in all of the Cr–Cr pairs at 2.92 Å, all at 5.81 Å, all at 6.05 Å and none at 7.10 Å", "energy_meV_per_magnetic_atom": -6.0}, {"order": "parallel spins", "energy_meV_per_magnetic_atom": 0}]}, "ground_state": {"method": "r²SCAN+U", "program": "dft", "energy_above_hull_meV_per_atom": 36}, "notes_on_the_results": {"notes": ["By their coarse meshes of k-points, the list's energies can be several meV off.", "Spins are opposed in all of the Cr–Cr pairs at 2.88 Å and in none at 3.00 Å. The spins form alternating (102) layers, 2.6 Å apart.", "This is the lowest state found from 13 collinear starts. The list's distances and energies, per Cr, are from rougher runs with fewer k-points, on the structure relaxed from parallel spins. With the two compared states relaxed and with the full k-points, this state lies 13.4 meV per Cr below parallel spins. The list leaves out further states, from −0.1 up."]}}